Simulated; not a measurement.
{"step": "CH3C(C)CH3* → CH3C(C)CH2* + H*", "face": "NiAl(110)", "about": "Part of a network of reactions for the thermal atomic layer deposition of NiAl on itself. The slab was cut from the crystal at rev-vdW-DF2's lattice (a = 2.881 Å), and is 6.2 Å thick, with its lowest 50% of atoms held and Al and Ni outermost. In rev-vdW-DF2 it had the lowest surface energy of 8 endings of 5 low-index faces that aren't polar, each in its smallest cell, at chemical potentials midway between those of the film's equilibria with its two neighbouring solids. In rev-vdW-DF2's tests of this slab with Cl, CO and an adatom, a finer k-mesh than the energies' moved an energy of adsorption by up to 0.02 eV (1.2%), a wider cell (where the site was the same) by 0.01 eV (1.1%), and more held layers by 0.04 eV (2.9%), where the percentages are of those energies' mean size.", "method": "Plane-wave PAW DFT in our DFT code. rev-vdW-DF2 made the structures and vibrations, from starts that learned potentials proposed, and r²SCAN+rVV10, optB88-vdW and RPBE are single points on those structures. optB88-vdW is close kin to rev-vdW-DF2, so their agreement shows little, and RPBE has no dispersion, so it binds large fragments too weakly. A star marks what is adsorbed. Each fragment is alone in its cell on a clean face, where a film that grows is crowded and rough. Energies are electronic, with no zero-point energy unless they say so. The slab is Al32Ni32, with its lowest 32 atoms held, in a cell of 0.94 nm² by 22.5 Å, with a dipole correction. Its k-mesh is 2×2 shifted for structures and 3×3 for energies, which are extrapolated from a Gaussian smearing of 0.2 eV. Each energy had a search for lower electronic states. rev-vdW-DF2's also tested for a magnet, and the other methods have spin only where it found one. Wavenumbers are with the slab held still, so by the reduced mass the stretch of a bond to one of its atoms is too low, by up to about half where that atom is much the lighter. Reactants and products are each at their lowest found, and apart, from runs that aren't among those timed here. Atoms count as bonded within 1.22 times the sum of their covalent radii plus 0.1 Å, and hollows of different stacking aren't told apart.", "search": "The learned potential PET-MAD began 18 scans and 40 guesses with the bonds half made, and refined the lowest, which it also tried at 24 other places. Another learned potential climbed from 32 copies of the lowest tops. DFT tried 2 of the lowest paths, and a lower one may exist. Moves between sites and conformers are taken to be faster than the step. One calculator jumped between all these structures, which is the likely cause of any warning on its trajectory's energy.", "known_errors": ["Against 15 barriers of small molecules on Ru, Rh, Ir and NiAl, derived from measurements (three are those of functionals that match molecular beams, one of them RPBE), the mean absolute error was 0.41 eV (46% of the mean size) in rev-vdW-DF2, 0.50 (55%) in r²SCAN+rVV10, 0.35 (39%) in optB88-vdW and 0.16 (18%) in RPBE. On average rev-vdW-DF2 put the 7 from the gas 0.56 eV (77%) too low, the 5 splittings on the surface 0.29 eV (31%) too low and the 3 recombinations 0.28 eV (22%) too high. In rev-vdW-DF2, 29 differences between them of over 0.2 eV (0.87 on average) were 58% off, and 86% had the right sign. So rev-vdW-DF2 missed our pass mark (0.2 eV and 25%, with differences under 50% off and 85% right in sign). RPBE met it. Trends between faces are barely tested. No measured case had a halogen, a precursor or a large ligand, or was on Mo or a silicide.", "A random 162 steps were searched again on PET-MAD alone, about three times as hard and from another seed. In rev-vdW-DF2 its top was over 0.1 eV lower (about 14% of a typical barrier) in 24, and that much higher in 11. Only 10 of the lower ones were converged saddles that lead to the products, and those were at most 0.5 eV lower.", "As a test of the program alone, VASP made r²SCAN+rVV10 single points on the same structures for 1099 steps of smaller fragments without spin. Its barriers differed from our DFT code's by a mean 0.004 eV (0.6% of their mean size), and by at most 0.03."], "outcome": "The top is a saddle that was converged on DFT's forces, with a negative curvature along its mode. DFT relaxations from its two sides gave the structures before and after it. Those could stop at 0.05 eV/Å, so either may be a shelf and no true minimum.", "top_above_the_reactants_eV": {"rev-vdW-DF2": 1.14, "r²SCAN+rVV10": 1.11, "optB88-vdW": 1.23, "RPBE": 1.32, "range": "0.21 eV, 17% of their mean size (0.12 eV without RPBE)"}, "reaction_energy_eV": {"rev-vdW-DF2": 0.42, "r²SCAN+rVV10": 0.26, "optB88-vdW": 0.53, "RPBE": 0.68, "range": "0.42 eV, 89% of their mean size (0.27 eV without RPBE)", "signs": "agree"}, "rates": {"about": "By transition-state theory, at kT/h over the highest in free energy of the top and the two sides, with no tunnelling, diffusion or count of equivalent paths. Where two fragments meet, a constant is per site, and is to be multiplied by both coverages. The adsorbate's atoms vibrate harmonically on a rigid slab, with imaginary modes and those under 50 cm⁻¹ raised to that, which understates the entropy of what is loosely bound.", "°C": [200, 300, 400], "forward": {"rev-vdW-DF2_zero_point_change_to_the_top_eV": -0.13, "rev-vdW-DF2_prefactor_over_the_top_at_300_°C_per_s": "1.6e+11", "log10_rate_constant_per_s": {"rev-vdW-DF2": [0.4, 2.3, 3.6], "r²SCAN+rVV10": [0.8, 2.6, 3.9], "optB88-vdW": [-0.6, 1.5, 2.9], "RPBE": [-1.5, 0.7, 2.3], "range": [2.3, 1.9, 1.6], "range_without_RPBE": [1.4, 1.1, 1.0]}}, "backward": {"rev-vdW-DF2_zero_point_change_to_the_top_eV": -0.01, "rev-vdW-DF2_prefactor_over_the_top_at_300_°C_per_s": "9.0e+12", "log10_rate_constant_per_s": {"rev-vdW-DF2": [5.3, 6.7, 7.6], "r²SCAN+rVV10": [3.9, 5.5, 6.7], "optB88-vdW": [5.5, 6.8, 7.8], "RPBE": [6.2, 7.4, 8.3], "range": [2.3, 1.9, 1.6], "range_without_RPBE": [1.6, 1.3, 1.1]}}}, "in_rev-vdW-DF2": {"apart": {"CH3C(C)CH3*": "C to 2 Al and 2 Ni", "CH3C(C)CH2*": "C to 2 Al and 2 Ni; C to 1 Ni (×2)", "H*": "H to 1 Al and 2 Ni"}, "along_the_path": {"before": {"eV_against_the_top_on_the_structures_mesh": -1.13, "parting_C3–H6_Å": 1.1, "bonded": "C to 2 Al and 2 Ni; C to 1 Ni"}, "top": {"eV_against_the_top_on_the_structures_mesh": 0.0, "parting_C3–H6_Å": 1.53, "bonded": "C to 2 Al and 2 Ni; C to 1 Ni (×2); H to 1 Ni"}, "after": {"eV_against_the_top_on_the_structures_mesh": -0.53, "parting_C3–H6_Å": 2.77, "bonded": "C to 2 Al and 2 Ni; C to 1 Ni (×2); H to 2 Ni"}}, "at_the_top": {"bonds_to_the_slab_Å": {"C1–Ni(s)": [1.92, 2.02], "C1–Al(s)": [2.06, 2.39], "C2–Ni(s)": [2.09], "C3–Ni(s)": [2.12], "H6–Ni(s)": [1.59]}, "own_bonds_Å": {"C1–C2": 1.42, "C2–C3": 1.46, "C2–C7": 1.51}, "bader_charge_e": -1.26, "bader_charges_e": {"C1": -1.15, "C2": -0.06, "C3": -0.12, "C7": 0.01}, "work_function_eV": {"clean": 4.89, "with_it": 4.04}, "d_band_centre_of_the_bonded_atoms_when_clean_eV": -1.53, "largest_move_of_a_slab_atom_Å": 0.77, "wavenumbers_cm-1": "1015i 103 111 160 200 238 314 371 428 468 529 589 832 894 956 991 1043 1063 1220 1319 1351 1408 1413 1433 1589 2916 2976 2982 2999 3059", "structure_Å": "C1 0.00 0.00 0.99; C2 -0.07 -0.83 2.14; C3 -1.37 -1.41 2.49; H4 -1.37 -2.15 3.30; H5 -2.23 -0.74 2.52; H6 -1.89 -2.44 1.46; C7 1.11 -1.23 3.00; H8 2.07 -0.91 2.56; H9 1.14 -2.31 3.18; H10 1.01 -0.72 3.97; Al(s) -1.52 1.00 0.02; Al(s) 1.74 -1.28 -0.05; Ni(s) 1.13 1.15 -0.04; Ni(s) -0.92 -1.71 0.44"}}, "notes_on_the_results": {"doubts": ["The top moves an atom of the slab by 0.77 Å, so it doesn't simply lie on the face as that was cut."]}, "run_times": ["a search for a fragment's poses with the learned potential PET-MAD (74 atoms): 356 s on 16 vCPUs (AMD EPYC).", "a search for a step's saddles with the learned potential PET-MAD (74 atoms): 577 s on 16 vCPUs (AMD EPYC).", "rev-vdW-DF2 search for a saddle and its ends in our DFT code, with the learned potential PET-MAD choosing the steps (74 atoms): 589 s on 16 vCPUs (AMD EPYC).", "rev-vdW-DF2 relaxation of a slab in our DFT code (64 atoms): 23 s on 16 vCPUs (AMD EPYC).", "rev-vdW-DF2 single point on a slab in our DFT code, with a search for lower electronic states, 3 runs (64 to 74 atoms): 11 to 219 s each on 16 vCPUs (AMD EPYC).", "r²SCAN+rVV10 single point on a slab in our DFT code, with a search for lower electronic states, 2 runs (64 to 74 atoms): 71 to 112 s each on 16 vCPUs (AMD EPYC).", "optB88-vdW single point on a slab in our DFT code, with a search for lower electronic states, 2 runs (64 to 74 atoms): 18 to 42 s each on 16 vCPUs (AMD EPYC).", "RPBE single point on a slab in our DFT code, with a search for lower electronic states, 2 runs (64 to 74 atoms): 17 to 29 s each on 16 vCPUs (AMD EPYC).", "searches for saddles and their ends with a learned potential, and not DFT (74 atoms): 22 s on one shared H100.", "rev-vdW-DF2 force constants of an adsorbate by finite differences in our DFT code, 2 runs (74 atoms): 388 to 405 s each on 16 vCPUs (AMD EPYC)."]}